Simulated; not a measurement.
{"property": "formation energy and charge levels of a defect in a 2D semiconductor or insulator", "host": "monolayer MoS₂ (2H) under 2% biaxial tension", "formula": "MoS2", "defect": "the atoms of NH on a site of S", "symbol": "NH_S", "series": ["Groups on a site of S, in monolayer MoS₂ under 2% biaxial tension, with what is put in changing", "NH_S in monolayer MoS₂, with the biaxial strain changing"], "method": "Plane-wave PAW DFT in our DFT code, on a free-standing monolayer that repeats only in its plane, with no symmetry and no vibrations. r²SCAN+rVV10 made 68 rough relaxations in a cell of 48 sites at one k-point, from different sites, remade bonds, random moves and net spins, and from the lowest neutral shapes among 120 relaxations in a learned potential. The search had no starts from the learned potential PET-MAD. In 3,051 other cases its starts gave a neutral form over 0.1 eV (4% of a typical gap) below the other first starts' in 1.0%, and such a form of another defect in 2.4%. That test covered only neutral states. r²SCAN+rVV10 relaxed the lowest few at each charge in the main cell of 108 sites at Γ, and HSE06, which has no dispersion here, relaxed the lowest few of those, and each charge's shape at the next. r²SCAN+rVV10 also tried HSE06's lowest. rev-vdW-DF2 relaxed only r²SCAN+rVV10's lowest, or failing that HSE06's. Each of these three functionals has its own lattice, which is strained and held. Forces were brought under 0.025 eV/Å. The charges from −2 to +2 were tried. The screened hybrid is a single point on HSE06's structure. It is r²SCAN with a share of exact exchange that follows the sheet's calculated screening, from 6% at short range to 100% at long range. Spin–orbit coupling is only in the values that name it, which are single points with any moment along the normal. Each listed charge's lowest state in the main cell was tested by our DFT code's search for lower electronic states. A charged cell is corrected to a lone defect by our own form of the dielectric-slab correction (after Komsa and others, Phys. Rev. X 4, 031044), with r²SCAN+rVV10's static polarisabilities and the far atoms' potentials.", "lab_check_and_known_error": "This kind missed its lab check for levels, sites and ionisation energies, and passed it for the type of doping. The levels were measured by tunnelling in Mo and W dichalcogenides on substrates, while these sheets are free, and are themselves uncertain by 0.1 to 0.35 eV. With spin–orbit shifts added, HSE06's one-electron levels missed 21 measured depths by 0.30 eV on average (14% of the gap, against a mark of 10%), mostly by being shallower, and ordered 87% of clearly different pairs rightly. Its charge transition levels missed 12 by 0.29 eV (15%), the screened hybrid's by 0.27 (14%), and both ordered only 55% rightly. HSE06 had the measured type of doping in 24 of 26 cases, and the site, shape or spin in 10 of 14, some of them measured on thicker crystals, and two hosts' ionisation energies missed by 3% on average. Before doubtful measurements were set aside those were 25 of 29, 10 of 15 and, for three hosts, 6%. No formation energy was checked against a measurement. In r²SCAN+rVV10, and mostly in Mo and W dichalcogenides, a cell about twice as large moved formation energies and levels by 0.02 eV on average (under 1% of the mean energy or gap), though a shallow carrier's can move by 0.2. In that functional VASP repeated 49 formation energies to 0.02 eV on average (0.7% of their mean size), and 99 levels to under 0.01 eV (0.3% of the gap). In 59 cases from across this kind, a search with three times the starts found an HSE06 state that was over 0.1 eV lower (4% of a typical gap) at 10 of 195 charges, by up to 0.85 eV, though at none in a Mo or W dichalcogenide.", "definitions": "A defect counts as named while its guests stay near their sites and no other atom leaves its own by most of a bond. Other defects of the same atoms, such as swaps, weren't searched in full. Charge transition levels are thermodynamic, between the lowest shapes and spins found at each charge, and include the weakly screened energy of charging a sheet in vacuum. Of the band gaps, only the screened hybrid's and G₀W₀'s have that energy too, so a level just beyond another method's edge (a negative depth) can be inside a free sheet's gap. The screened hybrid's depths can be a few tenths of an eV too large, as its gap is mostly wider than G₀W₀'s and lacks spin–orbit coupling. A substrate or a dielectric would narrow the gap, and make donors and acceptors shallower. A carrier spreads over the cell if its mean weight on the outer half of the atoms is over 60% of that on all. A charge that is only such a carrier isn't counted, and a method that doesn't hold a charge has no value for its levels. A defect that is positive at mid-gap acts as a donor, and one that is negative as an acceptor, while a neutral one may still be a deep trap. There two charges are given where a level lies within 0.1 eV, and a neutral defect's spread carrier counts as given up. The screening length is 2π times the in-plane polarisability. One-electron levels are Kohn–Sham eigenvalues above that method's valence band, aligned by the far atoms with no charge correction. They're among the ten bands on either side of the last filled one, less those that spread over the cell. Without spin or spin–orbit coupling each holds two electrons. HSE06's solid reservoirs have r²SCAN+rVV10's cells, which are scaled to its own minimum unless they hold layers, chains or molecules. In a limit that is rich in one of the host's elements, the monolayer sets the other's, and no further compound is considered. A method in which the monolayer is unstable against its elements has no such limits. Heights count from the bent sheet, and nearest atoms are in Å from the defect's middle, with z along the normal. Moments are Hirshfeld's. A small v is a vacancy.", "notes": ["In r²SCAN+rVV10 the level to the charge +2 lies well inside the valence band, and isn't listed.", "At the charge +1, r²SCAN+rVV10 didn't hold a further hole at the defect.", "At the charge -1, r²SCAN+rVV10 didn't hold a further electron at the defect.", "At the charge -2, r²SCAN+rVV10 didn't hold a further electron at the defect."], "host_values": {"lattice_constants_Å": {"HSE06": [3.213], "r²SCAN+rVV10": [3.236], "rev-vdW-DF2": [3.233]}, "bonds_in_HSE06_Å": {"Mo–S": [2.4]}, "band_gap_eV": {"HSE06": 1.75, "screened hybrid": 2.24, "r²SCAN+rVV10": 1.29, "rev-vdW-DF2": 1.31, "r²SCAN+rVV10 with spin–orbit coupling": 1.29}, "valence_band_from_the_vacuum_eV": {"HSE06": -6.28, "screened hybrid": -6.51, "r²SCAN+rVV10": -6.02, "rev-vdW-DF2": -6.06, "r²SCAN+rVV10 with spin–orbit coupling": -6.01}, "static_screening_length_in_r²SCAN+rVV10_Å": 43.9, "formation_energy_eV_per_formula_unit": {"HSE06": -2.88, "r²SCAN+rVV10": -2.74, "rev-vdW-DF2": -2.64}}, "formation_energy_when_neutral_eV": {"from N₂ gas, H₂ gas and α-S": {"HSE06": 0.47, "r²SCAN+rVV10": 0.27, "rev-vdW-DF2": 0.31}, "on the two limits": "They are lower bounds, since a guest's own compounds with the host's elements may form first, which can raise them by several eV.", "Mo-rich, with N from N₂ gas and H from H₂ gas": {"HSE06": -0.98, "r²SCAN+rVV10": -1.1, "rev-vdW-DF2": -1.01}, "S-rich, with N from N₂ gas and H from H₂ gas": {"HSE06": 0.47, "r²SCAN+rVV10": 0.27, "rev-vdW-DF2": 0.31}}, "charge_with_the_Fermi_level_at_mid_gap": {"HSE06": "0", "screened hybrid": "0", "r²SCAN+rVV10": "0", "rev-vdW-DF2": "0"}, "charges_stable_within_the_gap": {"HSE06": [0], "screened hybrid": [0]}, "charge_transition_levels": [], "agreement_of_the_methods": "HSE06, r²SCAN+rVV10 and rev-vdW-DF2 agree on the sign of the formation energy from the elements, and span 0.20 eV, or 43% of the largest. HSE06, screened hybrid, r²SCAN+rVV10 and rev-vdW-DF2 agree on its charge at mid-gap.", "states": [{"charge": 0, "method": "HSE06", "net_spin_μB": 0, "structure": "One N lies 0.49 Å inwards from a site of S, with 1 H at 1.01 Å and 3 Mo at 2.09 Å. One H lies 0.53 Å outwards from a site of S, with 1 N at 1.01 Å.", "Bader_charges_e": ["N -1.28", "H +0.41"], "one_electron_levels_in_the_gap_eV": {"HSE06": [], "r²SCAN+rVV10 with spin–orbit coupling": []}, "nearest_atoms": ["N 0.00 0.00 0.99", "H 0.00 0.00 2.01", "Mo 0.00 -1.80 -0.08", "Mo -1.55 0.90 -0.08", "Mo 1.56 0.90 -0.08", "S 0.00 0.00 -1.68", "S 1.58 2.73 1.49", "S -3.15 0.00 1.49", "S -1.57 -2.73 1.49", "S -1.58 2.73 1.49", "S 1.58 -2.73 1.49", "S 3.15 0.00 1.49"]}], "lowest_neutral_shapes_of_the_search": [{"method": "r²SCAN+rVV10, roughly, in the small cell", "above_the_lowest_eV": 0.0, "net_spin_μB": 0, "structure": "One N lies 0.49 Å inwards from a site of S, with 1 H at 1.02 Å and 3 Mo at 2.11 Å. One H lies 0.53 Å outwards from a site of S, with 1 N at 1.02 Å."}, {"method": "r²SCAN+rVV10, roughly, in the small cell", "above_the_lowest_eV": 2.24, "net_spin_μB": 0, "structure": "One N lies 0.54 Å inwards from a site of S, with 3 Mo at 1.99 and 2.04 (×2) Å. One H lies 1.27 Å beyond the sheet's outer plane of atoms, in line with a site of S along the normal, with 1 S at 1.36 Å."}, {"method": "r²SCAN+rVV10, roughly, in the small cell", "above_the_lowest_eV": 2.42, "net_spin_μB": 0, "structure": "One N lies 0.54 Å inwards from a site of S, with 3 Mo at 2.04 Å. One H lies 0.16 Å from the sheet's middle plane, in a hollow, with 3 Mo at 1.84 (×2) and 1.86 Å."}], "run_times": ["r²SCAN+rVV10 single point in our DFT code (48 atoms): 21 s on 4 vCPUs (Intel Xeon).", "r²SCAN+rVV10 rough relaxations of the search, up to eight in turn, in our DFT code, 15 runs (49 atoms): 31 to 849 s each on 4 vCPUs (AMD EPYC 9755).", "relaxations with a learned potential, and not DFT (49 atoms): 3 s on one shared H100.", "r²SCAN+rVV10 single point in our DFT code, 3 runs (108 to 109 atoms): 31 to 101 s each on 16 vCPUs (AMD EPYC, AMD EPYC 9755, Intel Xeon).", "r²SCAN+rVV10 relaxation in our DFT code, 7 runs (109 atoms): 84 to 418 s each on 16 vCPUs (AMD EPYC 9755).", "HSE06 single point in our DFT code (108 atoms): 224 s on 16 vCPUs (Intel Xeon).", "HSE06 relaxation in our DFT code (109 atoms): 13 s on one H100.", "HSE06 search for a lower electronic state in our DFT code (109 atoms): 51 s on one H100.", "r²SCAN+rVV10 search for a lower electronic state in our DFT code (109 atoms): 671 s on 16 vCPUs (AMD EPYC 9755).", "screened hybrid single point in our DFT code (108 atoms): 23 s on one H100.", "screened hybrid single point with a search for a lower electronic state in our DFT code (109 atoms): 41 s on one H100.", "rev-vdW-DF2 single point in our DFT code (108 atoms): 35 s on 16 vCPUs (AMD EPYC).", "rev-vdW-DF2 relaxation with a search for a lower electronic state in our DFT code (109 atoms): 90 s on 16 vCPUs (AMD EPYC 9755).", "r²SCAN+rVV10 spin–orbit single point in our DFT code (108 atoms): 21 s on one H100.", "r²SCAN+rVV10 spin–orbit single point with a search for a lower electronic state in our DFT code (109 atoms): 23 s on one H100."]}